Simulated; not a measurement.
{"material": "amorphous In₃₄Mg₃₀Zn₂₅Ga₁₁ oxide", "nominal_atomic_percent": {"Ga": 4.94, "In": 15.28, "Mg": 13.48, "O": 55.06, "Zn": 11.24}, "how_its_cells_were_made": "The learned potential PET-MAD-S 1.6 cooled 6 melts of about 99 atoms (starting temperature 3000 to 3300 K) at 68 to 220 K/ps, with its pressure corrected to DFT's, to 45% of their starting temperature, and then to 300 K in a few ps. VASP, in r²SCAN+rVV10 without spin, then relaxed each glass's atoms and volume at 0 K. Springs kept the hot anions from pairing. So fast a quench leaves more disorder than a real glass has, and the composition may really crystallise or unmix.", "cells": 6, "density": {"method": "The volume that VASP's r²SCAN+rVV10 gave after the learned potential's quench.", "known_error": "It was 4% from the measured density (root mean square) in 45 oxide glasses and dense films.", "g_per_cm3": 5.41}, "thermal_conductivity": {"method": "Calculated by the harmonic theory of Allen and Feldman, in r²SCAN+rVV10 without spin, by our plane-wave PAW DFT code. That relaxed each cell's atoms again at its volume, to 0.003 eV/Å, and found its force constants by perturbation theory, at 500 eV and Γ. They were interpolated to 4×4×4 wavevectors, with the long-ranged forces of the Born charges. A mode's diffusivity sums its couplings to the others by the heat flux, and we gave that sum's delta function a Gaussian's standard deviation of 1.1 meV, which is four spacings of the lower half of the modes. The modes have Bose–Einstein statistics, and the structure is frozen at every temperature. Anharmonicity, the long free paths of sound waves, any electrons' heat and a film's interfaces are left out.", "known_error": "It usually reads low, and it failed its check on films. For about 55 bulk oxide glasses at room temperature, it gave a median 0.8 of the measured value, and 0.65 to 1.1 for eight in ten. About a quarter of those were measured as diffusivities, which we multiplied by our own heat capacities. For 19 oxide and nitride films the median was 0.8 too, but that range was 0.5 to 1.6, and it predicted the changes between one laboratory's films no better than assuming none. In–Zn and In–Ga–Zn oxides read 0.45 to 0.75, and no oxide of Hf or Zr could be checked. Other temperatures are nearly unchecked, and the cold values can be much lower still, as Si₃N₄'s was at 100 K.", "numerical_tests": "In tests on three to fourteen oxide cells each, other k-points, a higher cutoff or HSE06 moved the value at 300 K by under 2%. Twice the atoms moved Al₂O₃'s by 2%, and SiO₂'s by −1 ± 8%. VASP's force constants, with our own sum, agreed within 3% in two cells.", "at_300_k_w_per_m_k": 0.817, "its_standard_error_over_the_cells": 0.01, "by_cell_at_300_k_w_per_m_k": {"1": 0.797, "2": 0.822, "3": 0.803, "4": 0.809, "5": 0.801, "6": 0.872}, "thermal_diffusivity_at_300_k_mm2_per_s": 0.314, "by_temperature_w_per_m_k": {"100 K": 0.438, "150 K": 0.589, "200 K": 0.695, "250 K": 0.768, "300 K": 0.817, "400 K": 0.877, "500 K": 0.909, "600 K": 0.928}}, "minimum_thermal_conductivity": {"method": "Cahill and Pohl's formula, for comparison, with the speeds of sound from Voigt's averages of VASP's r²SCAN+rVV10 elastic constants. For those a learned potential proposed how the ions follow a strain.", "known_error": "For about 75 oxides and nitrides, the value at 300 K was a median 1.0 times the measured one, and 0.7 to 1.6 for eight in ten. Such cells' Young's moduli average about a fifth under the measured ones, so the speeds are probably a tenth low.", "longitudinal_and_transverse_speeds_km_per_s": [5.42, 2.71], "at_300_k_w_per_m_k": 0.99, "at_high_temperature_w_per_m_k": 1.1}, "thermodynamics": {"method": "Our harmonic sums over the same r²SCAN+rVV10 modes of our DFT code, at constant volume.", "known_error": "They weren't checked against measurements. They leave out anharmonicity, expansion, the glass transition and the configurational entropy.", "heat_capacity_j_per_g_k": {"100 K": 0.203, "150 K": 0.305, "200 K": 0.384, "250 K": 0.441, "300 K": 0.481, "400 K": 0.531, "500 K": 0.559, "600 K": 0.575}, "vibrational_entropy_at_300_k_j_per_k_and_mole_of_atoms": 20.8, "zero_point_energy_mev_per_atom": 63.5}, "vibrations": {"method": "Our sums over the same harmonic r²SCAN+rVV10 modes and Allen–Feldman diffusivities of our DFT code, with the cells pooled. A participation ratio is 1 where all atoms share a mode's energy equally.", "known_error": "They weren't checked against measurements. In four cells of various glasses, VASP's wavenumbers agreed within about 5 cm⁻¹ (root mean square). So small a cell describes the lowest band poorly, and overstates a localised mode's participation ratio.", "columns": ["per cent of the modes", "their mean diffusivity in mm²/s", "per cent of the conductivity at 300 K", "their mean participation ratio at Γ", "per cent of the infrared intensity at Γ, by the Born charges of every cell"], "by_wavenumber_per_cm": {"0 to 50": [1.5, 0.986, 5.9, 0.18, 0.3], "50 to 100": [8.1, 0.5, 16.3, 0.26, 1.2], "100 to 150": [10.9, 0.404, 17.4, 0.29, 2.0], "150 to 200": [9.5, 0.356, 13.0, 0.35, 3.3], "200 to 250": [7.9, 0.292, 8.6, 0.38, 4.7], "250 to 300": [7.6, 0.253, 6.9, 0.36, 7.2], "300 to 350": [8.0, 0.237, 6.4, 0.35, 9.9], "350 to 400": [7.8, 0.238, 5.8, 0.34, 15.3], "400 to 450": [7.4, 0.243, 5.3, 0.32, 15.0], "450 to 500": [7.1, 0.246, 4.7, 0.29, 14.7], "500 to 550": [6.7, 0.223, 3.7, 0.27, 10.5], "550 to 600": [6.4, 0.212, 3.1, 0.24, 6.8], "600 to 650": [5.4, 0.182, 2.0, 0.19, 4.5], "650 to 700": [3.5, 0.132, 0.8, 0.12, 2.7], "700 to 750": [1.7, 0.052, 0.1, 0.05, 1.6], "750 to 800": [0.4, 0.038, 0.0, 0.03, 0.3], "800 to 850": [0.1, 0.002, 0.0, 0.02, 0.0]}}, "dielectric_response": {"method": "Perturbation theory in r²SCAN+rVV10 by our DFT code, on a shifted 2×2×2 mesh, with the ions' part from the harmonic modes at Γ. One soft mode can dominate that part in a cell, so these are medians over every cell.", "known_error": "These weren't themselves checked against measurements. In 356 oxide cells both constants were a median 2% above those of a method in VASP, whose static constant erred by about 25% against measured oxides. That one was 1.6 to 1.8 times too high for five of nine films with much La or Zr, and only 0.4 to 0.6 of the four highest measured constants, those of Nb₂O₅, SrTa₂O₆, LaLuO₃ and a bismuth borate.", "electronic_dielectric_constant": 3.9, "static_dielectric_constant": 14.6, "mean_born_charges_e": {"Ga": 2.82, "In": 3.11, "Mg": 2.03, "O": -2.03, "Zn": 2.06}}, "notes_on_the_results": {"remarks": ["2 of the 6 melts showed Bragg peaks at first, and ended amorphous only when cooled again, faster."]}, "run_times": ["r²SCAN+rVV10 relaxation, perturbation theory with a field and Allen–Feldman sums in our DFT code, 6 runs (98 to 102 atoms): 536 to 638 s each on 16 vCPUs (AMD EPYC)."]}